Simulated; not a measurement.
{"material": "amorphous B₀.₉Ga₀.₁O₁.₅ on GaN", "family": "amorphous insulators on GaN and silicon carbide", "design": {"channel": "GaN", "host": "B", "guest": "Ga", "share": 0.1, "nitrogen": 0}, "what": "one periodic stack of amorphous B₀.₉Ga₀.₁O₁.₅ and GaN(0001), with two interfaces", "formula": "Ga125B49H18N120O90", "method": "Quenched from the melt with the learned potential PET-MAD, and partly relaxed in r²SCAN with the channel's inner planes held. The barriers use this stack's line-up, HSE06 edges for the channel, and dielectric-dependent PBE0 edges for the vibrating glass. The channel is two mirrored halves, whose backs are capped with hydrogen and face each other across a gap.", "check_against_measurements": {"summary": "Barriers for holes were compared with 18 photoemission values from three groups, mostly of simple oxides on GaN. A change of insulator within one group's values was 0.63 eV off, against 1.03 eV for predicting no change, but among the metal oxides alone it was hardly better than predicting no change. Barriers for electrons failed the same check (1.6 eV off, no better than no change), and oxynitrides, the interface's own dipole and the other properties are unchecked.", "properties": {"barrier for holes": {"bar": "missed, with an error in a change of 0.63 eV, where 0.5 was allowed and predicting no change gives 1.03", "least_change_taken_as_resolved": "0.65 eV"}}, "failed": {"barrier for electrons": "an error in a change of 1.63 eV, against a bar of 0.50 and 1.60 for predicting no change"}}, "known_limit": "Against 12 measured cases on GaN and SiC, ten of this method's conduction edges were within about 0.8 eV, as often high as low. MgO's was about 3 eV too low, and that of an oxide of Al and Ti 1.5 eV too high. So a change in the barrier for electrons between insulators was no better than predicting none.", "caveats": ["By our own rule, a cell is partly crystallised if its cations' strongest Bragg peak is over half a perfect crystal's. Glassy ones have 0.15 to 0.4 of it, and some lie between.", "The hybrid's gaps of these glasses can miss those of real films by about 2 eV either way. Silica's is 9.9 eV against a measured 8.9 (Afanas'ev and Stesmans, 2000), and MgO's barriers on GaN are 2.3 eV for holes and 0.1 for electrons, against a measured 1.2 and 2.8 (Supardan and colleagues, 2019)."], "quench_ps": 14.1, "partly_crystallised": false, "strongest_bragg_peak_of_the_cations": 0.153, "barriers_ev": {"electrons": 4.048, "holes": 2.257}, "r2scan_gap_at_one_k_point_ev": 1.015, "largest_force_left_ev_angstrom": 0.216, "structure_from_learned_potential": {"lattice_angstrom": [[9.567, 5.524, 0.0], [-9.567, 5.524, 0.0], [0.0, 0.0, 48.287]], "sites_fractional": [["Ga", 0.9894, 0.4925, 0.581], ["Ga", 0.1578, 0.826, 0.5837], ["Ga", 0.9981, 0.999, 0.5797], ["Ga", 0.1609, 0.33, 0.5775], ["Ga", 0.3215, 0.6555, 0.5803], ["Ga", 0.3222, 0.1512, 0.5803], ["Ga", 0.5006, 0.5008, 0.5796], ["Ga", 0.6598, 0.8248, 0.581], ["Ga", 0.5028, 0.9977, 0.5819], ["Ga", 0.6643, 0.3363, 0.5774], ["Ga", 0.8342, 0.6677, 0.5804], ["Ga", 0.8294, 0.1606, 0.5773], ["N", 0.1577, 0.6597, 0.568], ["N", 0.3322, 0.9883, 0.5685], ["N", 0.1633, 0.1649, 0.5665], ["N", 0.3326, 0.4947, 0.5668], ["N", 0.4923, 0.826, 0.5686], ["N", 0.4898, 0.3259, 0.5689], ["N", 0.6668, 0.6636, 0.5668], ["N", 0.8275, 0.991, 0.5672], ["N", 0.6649, 0.1675, 0.5669], ["N", 0.831, 0.5016, 0.566], ["N", 0.0002, 0.8355, 0.5676], ["N", 0.9946, 0.3293, 0.5662], ["Ga", 0.1652, 0.6663, 0.5277], ["Ga", 0.333, 0.997, 0.5279], ["Ga", 0.1663, 0.1662, 0.5265], ["Ga", 0.3338, 0.5, 0.5266], ["Ga", 0.4988, 0.8325, 0.5277], ["Ga", 0.4978, 0.3323, 0.5272], ["Ga", 0.6676, 0.6668, 0.5269], ["Ga", 0.8328, 0.9978, 0.5268], ["Ga", 0.6658, 0.1663, 0.5265], ["Ga", 0.8343, 0.5013, 0.5264], ["Ga", 0.0008, 0.8336, 0.5274], ["Ga", 0.9993, 0.3338, 0.5263], ["N", 0.0, 0.5, 0.514], ["N", 0.1667, 0.8333, 0.514], ["N", 0.0, 0.0, 0.514], ["N", 0.1667, 0.3333, 0.514], ["N", 0.3333, 0.6667, 0.514], ["N", 0.3333, 0.1667, 0.514], ["N", 0.5, 0.5, 0.514], ["N", 0.6667, 0.8333, 0.514], ["N", 0.5, 0.0, 0.514], ["N", 0.6667, 0.3333, 0.514], ["N", 0.8333, 0.6667, 0.514], ["N", 0.8333, 0.1667, 0.514], ["Ga", 0.0, 0.5, 0.4735], ["Ga", 0.1667, 0.8333, 0.4735], ["Ga", 0.0, 0.0, 0.4735], ["Ga", 0.1667, 0.3333, 0.4735], ["Ga", 0.3333, 0.6667, 0.4735], ["Ga", 0.3333, 0.1667, 0.4735], ["Ga", 0.5, 0.5, 0.4735], ["Ga", 0.6667, 0.8333, 0.4735], ["Ga", 0.5, 0.0, 0.4735], ["Ga", 0.6667, 0.3333, 0.4735], ["Ga", 0.8333, 0.6667, 0.4735], ["Ga", 0.8333, 0.1667, 0.4735], ["N", 0.1667, 0.6667, 0.4602], ["N", 0.3333, 1.0, 0.4602], ["N", 0.1667, 0.1667, 0.4602], ["N", 0.3333, 0.5, 0.4602], ["N", 0.5, 0.8333, 0.4602], ["N", 0.5, 0.3333, 0.4602], ["N", 0.6667, 0.6667, 0.4602], ["N", 0.8333, 1.0, 0.4602], ["N", 0.6667, 0.1667, 0.4602], ["N", 0.8333, 0.5, 0.4602], ["N", 0.0, 0.8333, 0.4602], ["N", 1.0, 0.3333, 0.4602], ["Ga", 0.1667, 0.6667, 0.4197], ["Ga", 0.3333, 1.0, 0.4197], ["Ga", 0.1667, 0.1667, 0.4197], ["Ga", 0.3333, 0.5, 0.4197], ["Ga", 0.5, 0.8333, 0.4197], ["Ga", 0.5, 0.3333, 0.4197], ["Ga", 0.6667, 0.6667, 0.4197], ["Ga", 0.8333, 1.0, 0.4197], ["Ga", 0.6667, 0.1667, 0.4197], ["Ga", 0.8333, 0.5, 0.4197], ["Ga", 0.0, 0.8333, 0.4197], ["Ga", 1.0, 0.3333, 0.4197], ["N", 0.0, 0.5, 0.4064], ["N", 0.1667, 0.8333, 0.4064], ["N", 0.0, 0.0, 0.4064], ["N", 0.1667, 0.3333, 0.4064], ["N", 0.3333, 0.6667, 0.4064], ["N", 0.3333, 0.1667, 0.4064], ["N", 0.5, 0.5, 0.4064], ["N", 0.6667, 0.8333, 0.4064], ["N", 0.5, 0.0, 0.4064], ["N", 0.6667, 0.3333, 0.4064], ["N", 0.8333, 0.6667, 0.4064], ["N", 0.8333, 0.1667, 0.4064], ["Ga", 0.0, 0.5, 0.3659], ["Ga", 0.1667, 0.8333, 0.3659], ["Ga", 0.0, 0.0, 0.3659], ["Ga", 0.1667, 0.3333, 0.3659], ["Ga", 0.3333, 0.6667, 0.3659], ["Ga", 0.3333, 0.1667, 0.3659], ["Ga", 0.5, 0.5, 0.3659], ["Ga", 0.6667, 0.8333, 0.3659], ["Ga", 0.5, 0.0, 0.3659], ["Ga", 0.6667, 0.3333, 0.3659], ["Ga", 0.8333, 0.6667, 0.3659], ["Ga", 0.8333, 0.1667, 0.3659], ["N", 0.1667, 0.6667, 0.3527], ["N", 0.3333, 1.0, 0.3527], ["N", 0.1667, 0.1667, 0.3527], ["N", 0.3333, 0.5, 0.3527], ["N", 0.5, 0.8333, 0.3527], ["N", 0.5, 0.3333, 0.3527], ["N", 0.6667, 0.6667, 0.3527], ["N", 0.8333, 1.0, 0.3527], ["N", 0.6667, 0.1667, 0.3527], ["N", 0.8333, 0.5, 0.3527], ["N", 0.0, 0.8333, 0.3527], ["N", 1.0, 0.3333, 0.3527], ["H", 0.3333, 1.0, 0.3315], ["H", 0.1667, 0.1667, 0.3315], ["H", 0.3333, 0.5, 0.3315], ["H", 0.5, 0.8333, 0.3315], ["H", 0.6667, 0.6667, 0.3315], ["H", 0.6667, 0.1667, 0.3315], ["H", 0.8333, 0.5, 0.3315], ["H", 0.0, 0.8333, 0.3315], ["H", 1.0, 0.3333, 0.3315], ["Ga", 0.0044, 0.4986, 0.0002], ["Ga", 0.1679, 0.8361, 0.0064], ["Ga", 0.002, 0.0054, 0.9988], ["Ga", 0.1612, 0.3363, 0.9961], ["Ga", 0.3347, 0.6756, 0.9971], ["Ga", 0.3232, 0.1625, 0.9985], ["Ga", 0.4895, 0.4963, 0.9999], ["Ga", 0.6662, 0.8323, 0.0009], ["Ga", 0.4993, 0.9974, 0.9998], ["Ga", 0.6623, 0.3356, 0.9989], ["Ga", 0.8301, 0.6672, 0.0048], ["Ga", 0.8339, 0.165, 0.0005], ["N", 0.1664, 0.6689, 0.0139], ["N", 0.334, 0.0016, 0.0141], ["N", 0.1642, 0.1714, 0.0133], ["N", 0.3277, 0.5047, 0.0113], ["N", 0.5019, 0.8336, 0.0141], ["N", 0.4939, 0.3292, 0.0123], ["N", 0.6621, 0.6609, 0.0141], ["N", 0.834, 0.9966, 0.0138], ["N", 0.6653, 0.1704, 0.0119], ["N", 0.8339, 0.4998, 0.0114], ["N", 0.9975, 0.8322, 0.0136], ["N", 0.9979, 0.3309, 0.014], ["Ga", 0.1677, 0.6658, 0.0543], ["Ga", 0.3354, 0.0022, 0.0544], ["Ga", 0.1665, 0.1682, 0.053], ["Ga", 0.3313, 0.5002, 0.0524], ["Ga", 0.4997, 0.8328, 0.0537], ["Ga", 0.4986, 0.3322, 0.0531], ["Ga", 0.6646, 0.666, 0.0545], ["Ga", 0.8338, 0.9996, 0.0537], ["Ga", 0.6668, 0.167, 0.0531], ["Ga", 0.8337, 0.4985, 0.0538], ["Ga", 0.9997, 0.8348, 0.0549], ["Ga", 0.0008, 0.3319, 0.0536], ["N", 0.0, 0.5, 0.067], ["N", 0.1667, 0.8333, 0.067], ["N", 0.0, 0.0, 0.067], ["N", 0.1667, 0.3333, 0.067], ["N", 0.3333, 0.6667, 0.067], ["N", 0.3333, 0.1667, 0.067], ["N", 0.5, 0.5, 0.067], ["N", 0.6667, 0.8333, 0.067], ["N", 0.5, 0.0, 0.067], ["N", 0.6667, 0.3333, 0.067], ["N", 0.8333, 0.6667, 0.067], ["N", 0.8333, 0.1667, 0.067], ["Ga", 0.0, 0.5, 0.1076], ["Ga", 0.1667, 0.8333, 0.1076], ["Ga", 0.0, 0.0, 0.1076], ["Ga", 0.1667, 0.3333, 0.1076], ["Ga", 0.3333, 0.6667, 0.1076], ["Ga", 0.3333, 0.1667, 0.1076], ["Ga", 0.5, 0.5, 0.1076], ["Ga", 0.6667, 0.8333, 0.1076], ["Ga", 0.5, 0.0, 0.1076], ["Ga", 0.6667, 0.3333, 0.1076], ["Ga", 0.8333, 0.6667, 0.1076], ["Ga", 0.8333, 0.1667, 0.1076], ["N", 0.1667, 0.6667, 0.1208], ["N", 0.3333, 1.0, 0.1208], ["N", 0.1667, 0.1667, 0.1208], ["N", 0.3333, 0.5, 0.1208], ["N", 0.5, 0.8333, 0.1208], ["N", 0.5, 0.3333, 0.1208], ["N", 0.6667, 0.6667, 0.1208], ["N", 0.8333, 1.0, 0.1208], ["N", 0.6667, 0.1667, 0.1208], ["N", 0.8333, 0.5, 0.1208], ["N", 0.0, 0.8333, 0.1208], ["N", 1.0, 0.3333, 0.1208], ["Ga", 0.1667, 0.6667, 0.1614], ["Ga", 0.3333, 1.0, 0.1614], ["Ga", 0.1667, 0.1667, 0.1614], ["Ga", 0.3333, 0.5, 0.1614], ["Ga", 0.5, 0.8333, 0.1614], ["Ga", 0.5, 0.3333, 0.1614], ["Ga", 0.6667, 0.6667, 0.1614], ["Ga", 0.8333, 1.0, 0.1614], ["Ga", 0.6667, 0.1667, 0.1614], ["Ga", 0.8333, 0.5, 0.1614], ["Ga", 0.0, 0.8333, 0.1614], ["Ga", 1.0, 0.3333, 0.1614], ["N", 0.0, 0.5, 0.1746], ["N", 0.1667, 0.8333, 0.1746], ["N", 0.0, 0.0, 0.1746], ["N", 0.1667, 0.3333, 0.1746], ["N", 0.3333, 0.6667, 0.1746], ["N", 0.3333, 0.1667, 0.1746], ["N", 0.5, 0.5, 0.1746], ["N", 0.6667, 0.8333, 0.1746], ["N", 0.5, 0.0, 0.1746], ["N", 0.6667, 0.3333, 0.1746], ["N", 0.8333, 0.6667, 0.1746], ["N", 0.8333, 0.1667, 0.1746], ["Ga", 0.0, 0.5, 0.2151], ["Ga", 0.1667, 0.8333, 0.2151], ["Ga", 0.0, 0.0, 0.2151], ["Ga", 0.1667, 0.3333, 0.2151], ["Ga", 0.3333, 0.6667, 0.2151], ["Ga", 0.3333, 0.1667, 0.2151], ["Ga", 0.5, 0.5, 0.2151], ["Ga", 0.6667, 0.8333, 0.2151], ["Ga", 0.5, 0.0, 0.2151], ["Ga", 0.6667, 0.3333, 0.2151], ["Ga", 0.8333, 0.6667, 0.2151], ["Ga", 0.8333, 0.1667, 0.2151], ["N", 0.1667, 0.6667, 0.2284], ["N", 0.3333, 1.0, 0.2284], ["N", 0.1667, 0.1667, 0.2284], ["N", 0.3333, 0.5, 0.2284], ["N", 0.5, 0.8333, 0.2284], ["N", 0.5, 0.3333, 0.2284], ["N", 0.6667, 0.6667, 0.2284], ["N", 0.8333, 1.0, 0.2284], ["N", 0.6667, 0.1667, 0.2284], ["N", 0.8333, 0.5, 0.2284], ["N", 0.0, 0.8333, 0.2284], ["N", 1.0, 0.3333, 0.2284], ["H", 0.3333, 1.0, 0.2495], ["H", 0.1667, 0.1667, 0.2495], ["H", 0.3333, 0.5, 0.2495], ["H", 0.5, 0.8333, 0.2495], ["H", 0.6667, 0.6667, 0.2495], ["H", 0.6667, 0.1667, 0.2495], ["H", 0.8333, 0.5, 0.2495], ["H", 0.0, 0.8333, 0.2495], ["H", 1.0, 0.3333, 0.2495], ["O", 0.5334, 0.5385, 0.6189], ["B", 0.127, 0.7069, 0.7371], ["B", 0.6649, 0.6099, 0.8239], ["B", 0.3593, 0.8726, 0.8977], ["O", 0.0902, 0.9973, 0.7185], ["O", 0.7568, 0.0428, 0.8415], ["O", 0.2885, 0.1103, 0.9626], ["O", 0.4748, 0.1318, 0.7454], ["B", 0.4791, 0.6455, 0.7501], ["B", 0.9692, 0.6877, 0.6305], ["O", 0.098, 0.7538, 0.6188], ["O", 0.2382, 0.6163, 0.7931], ["O", 0.481, 0.974, 0.8294], ["O", 0.941, 0.1841, 0.6707], ["Ga", 0.8469, 0.352, 0.8555], ["B", 0.9938, 0.5121, 0.7091], ["O", 0.7179, 0.556, 0.7253], ["O", 0.6839, 0.3246, 0.7298], ["O", 0.5075, 0.4937, 0.9622], ["O", 0.5682, 0.3356, 0.7719], ["O", 0.0272, 0.5644, 0.7351], ["O", 0.1563, 0.0629, 0.9217], ["O", 0.8467, 0.9463, 0.6833], ["O", 0.2757, 0.4507, 0.6533], ["B", 0.4647, 0.9635, 0.8015], ["O", 0.0285, 0.6183, 0.801], ["B", 0.8199, 0.0909, 0.8666], ["O", 0.7939, 0.449, 0.9087], ["O", 0.5759, 0.2721, 0.915], ["B", 0.418, 0.856, 0.9489], ["O", 0.6011, 0.4977, 0.8061], ["O", 0.245, 0.3057, 0.9124], ["B", 0.5768, 0.2646, 0.7499], ["O", 0.5884, 0.7556, 0.7619], ["B", 0.2531, 0.2935, 0.7124], ["O", 0.2364, 0.7486, 0.7539], ["B", 0.4112, 0.9899, 0.8514], ["O", 0.2343, 0.0207, 0.7568], ["O", 0.7077, 0.5128, 0.6687], ["O", 0.8519, 0.1362, 0.9644], ["O", 0.7361, 0.0485, 0.9223], ["Ga", 0.1144, 0.7032, 0.8659], ["O", 0.1165, 0.7961, 0.719], ["O", 0.1885, 0.3071, 0.9602], ["O", 0.3416, 0.7277, 0.9612], ["O", 0.6236, 0.7878, 0.618], ["B", 0.8039, 0.0592, 0.7399], ["B", 0.2739, 0.6592, 0.7671], ["O", 0.4264, 0.8669, 0.9207], ["O", 0.4217, 0.2789, 0.6466], ["O", 0.0189, 0.5561, 0.9261], ["B", 0.6539, 0.2992, 0.9389], ["O", 0.8093, 0.1145, 0.6159], ["O", 0.674, 0.3163, 0.868], ["O", 0.3872, 0.0135, 0.7889], ["O", 0.8821, 0.2279, 0.8726], ["B", 0.5544, 0.6668, 0.6312], ["Ga", 0.7129, 0.8764, 0.8285], ["B", 0.1544, 0.6382, 0.8114], ["O", 0.0161, 0.7875, 0.8558], ["O", 0.9169, 0.4131, 0.6158], ["O", 0.5156, 0.8933, 0.7871], ["O", 0.799, 0.4971, 0.7856], ["B", 0.042, 0.8598, 0.7127], ["B", 0.659, 0.4434, 0.7887], ["O", 0.313, 0.0283, 0.8461], ["B", 0.3672, 0.0552, 0.7642], ["B", 0.7778, 0.9613, 0.9105], ["B", 0.1561, 0.0792, 0.6295], ["B", 0.1942, 0.4785, 0.6996], ["B", 0.315, 0.2413, 0.6643], ["O", 0.5015, 0.6576, 0.6574], ["O", 0.9992, 0.0708, 0.8008], ["O", 0.27, 0.5823, 0.6155], ["B", 0.8423, 0.5534, 0.6727], ["O", 0.824, 0.9917, 0.8838], ["O", 0.1798, 0.3627, 0.7117], ["O", 0.1337, 0.0769, 0.8388], ["O", 0.4902, 0.9799, 0.9629], ["O", 0.7332, 0.2367, 0.6439], ["O", 0.7526, 0.9363, 0.7907], ["B", 0.7443, 0.4543, 0.72], ["O", 0.7437, 0.6479, 0.9488], ["O", 0.7212, 0.2326, 0.9476], ["O", 0.5627, 0.0361, 0.6184], ["O", 0.6706, 0.9897, 0.7481], ["O", 0.2026, 0.6798, 0.8368], ["O", 0.0788, 0.4878, 0.9678], ["B", 0.7654, 0.1334, 0.9445], ["B", 0.1952, 0.3518, 0.9338], ["B", 0.1929, 0.0801, 0.7373], ["O", 0.1813, 0.1406, 0.655], ["O", 0.5093, 0.5593, 0.7339], ["O", 0.3425, 0.6099, 0.7514], ["B", 0.3717, 0.5708, 0.6676], ["O", 0.7898, 0.6373, 0.8362], ["O", 0.8984, 0.8825, 0.8318], ["B", 0.8765, 0.0808, 0.6898], ["O", 0.9143, 0.0834, 0.7572], ["Ga", 0.9783, 0.1701, 0.636], ["O", 0.9559, 0.626, 0.6569], ["O", 0.977, 0.5192, 0.8767], ["B", 0.6337, 0.5172, 0.9553], ["O", 0.2673, 0.1611, 0.8795], ["O", 0.2441, 0.0615, 0.6134], ["O", 0.151, 0.4423, 0.925], ["O", 0.7689, 0.8393, 0.9204], ["O", 0.6843, 0.379, 0.6159], ["O", 0.2195, 0.7934, 0.8948], ["O", 0.9174, 0.7875, 0.699], ["O", 0.021, 0.041, 0.619], ["O", 0.323, 0.5901, 0.6918], ["B", 0.6226, 0.893, 0.7711], ["B", 0.9028, 0.7641, 0.8429], ["B", 0.2235, 0.1773, 0.9053], ["O", 0.2478, 0.2204, 0.7354], ["B", 0.7263, 0.7703, 0.9449], ["O", 0.6614, 0.3998, 0.9592], ["B", 0.16, 0.0561, 0.9502], ["O", 0.6872, 0.7398, 0.7073], ["O", 0.6672, 0.8106, 0.9641], ["O", 0.0739, 0.4838, 0.693], ["B", 0.7879, 0.3507, 0.6264], ["B", 0.2361, 0.0831, 0.8565], ["O", 0.8502, 0.671, 0.6182], ["O", 0.6071, 0.6913, 0.828], ["B", 0.8168, 0.8272, 0.697], ["O", 0.0331, 0.9794, 0.9632], ["B", 0.6924, 0.1199, 0.6275], ["B", 0.9337, 0.5085, 0.904], ["B", 0.6386, 0.6191, 0.7226], ["B", 0.0866, 0.498, 0.94], ["B", 0.6761, 0.3429, 0.8948], ["B", 0.8888, 0.0315, 0.7834], ["O", 0.4429, 0.9581, 0.8765], ["O", 0.3322, 0.2944, 0.6903], ["O", 0.8606, 0.4911, 0.6987], ["O", 0.873, 0.3906, 0.8193], ["B", 0.2251, 0.46, 0.6283], ["O", 0.8402, 0.1151, 0.7139], ["Ga", 0.5867, 0.43, 0.6409], ["B", 0.8993, 0.5015, 0.8035], ["B", 0.0162, 0.0133, 0.8246], ["O", 0.1292, 0.328, 0.6167]]}, "structure_after_r2scan": {"lattice_angstrom": [[9.567, 5.524, 0.0], [-9.567, 5.524, 0.0], [0.0, 0.0, 48.287]], "sites_fractional": [["Ga", 0.9901, 0.4933, 0.5817], ["Ga", 0.1612, 0.8281, 0.5831], ["Ga", 0.0036, 0.0055, 0.5812], ["Ga", 0.1669, 0.3362, 0.5785], ["Ga", 0.3272, 0.6616, 0.5804], ["Ga", 0.3273, 0.1583, 0.5804], ["Ga", 0.5054, 0.5042, 0.5798], ["Ga", 0.6639, 0.828, 0.5809], ["Ga", 0.5076, 0.0017, 0.5826], ["Ga", 0.6667, 0.3391, 0.578], ["Ga", 0.8381, 0.6714, 0.5811], ["Ga", 0.8332, 0.1629, 0.5784], ["N", 0.1594, 0.6606, 0.5684], ["N", 0.335, 0.993, 0.5694], ["N", 0.1669, 0.1697, 0.5668], ["N", 0.3372, 0.4995, 0.567], ["N", 0.4968, 0.8306, 0.5685], ["N", 0.4943, 0.3303, 0.5685], ["N", 0.671, 0.6667, 0.5668], ["N", 0.8321, 0.9947, 0.5678], ["N", 0.6692, 0.171, 0.5672], ["N", 0.8336, 0.5044, 0.5663], ["N", 0.0035, 0.8407, 0.5679], ["N", 0.998, 0.3317, 0.5669], ["Ga", 0.1651, 0.6659, 0.5278], ["Ga", 0.3334, 0.9977, 0.5282], ["Ga", 0.1664, 0.1667, 0.5267], ["Ga", 0.3342, 0.5003, 0.5268], ["Ga", 0.4994, 0.8332, 0.5277], ["Ga", 0.4985, 0.3329, 0.5272], ["Ga", 0.6682, 0.6671, 0.5269], ["Ga", 0.8335, 0.9984, 0.5272], ["Ga", 0.6665, 0.1668, 0.5269], ["Ga", 0.8345, 0.5017, 0.5267], ["Ga", 0.0007, 0.8345, 0.5276], ["Ga", 0.9997, 0.3339, 0.5267], ["N", 0.0, 0.5, 0.514], ["N", 0.1667, 0.8333, 0.514], ["N", 0.0, 0.0, 0.514], ["N", 0.1667, 0.3333, 0.514], ["N", 0.3333, 0.6667, 0.514], ["N", 0.3333, 0.1667, 0.514], ["N", 0.5, 0.5, 0.514], ["N", 0.6667, 0.8333, 0.514], ["N", 0.5, 0.0, 0.514], ["N", 0.6667, 0.3333, 0.514], ["N", 0.8333, 0.6667, 0.514], ["N", 0.8333, 0.1667, 0.514], ["Ga", 0.0, 0.5, 0.4735], ["Ga", 0.1667, 0.8333, 0.4735], ["Ga", 0.0, 0.0, 0.4735], ["Ga", 0.1667, 0.3333, 0.4735], ["Ga", 0.3333, 0.6667, 0.4735], ["Ga", 0.3333, 0.1667, 0.4735], ["Ga", 0.5, 0.5, 0.4735], ["Ga", 0.6667, 0.8333, 0.4735], ["Ga", 0.5, 0.0, 0.4735], ["Ga", 0.6667, 0.3333, 0.4735], ["Ga", 0.8333, 0.6667, 0.4735], ["Ga", 0.8333, 0.1667, 0.4735], ["N", 0.1667, 0.6667, 0.4602], ["N", 0.3333, 1.0, 0.4602], ["N", 0.1667, 0.1667, 0.4602], ["N", 0.3333, 0.5, 0.4602], ["N", 0.5, 0.8333, 0.4602], ["N", 0.5, 0.3333, 0.4602], ["N", 0.6667, 0.6667, 0.4602], ["N", 0.8333, 1.0, 0.4602], ["N", 0.6667, 0.1667, 0.4602], ["N", 0.8333, 0.5, 0.4602], ["N", 0.0, 0.8333, 0.4602], ["N", 1.0, 0.3333, 0.4602], ["Ga", 0.1667, 0.6667, 0.4197], ["Ga", 0.3333, 1.0, 0.4197], ["Ga", 0.1667, 0.1667, 0.4197], ["Ga", 0.3333, 0.5, 0.4197], ["Ga", 0.5, 0.8333, 0.4197], ["Ga", 0.5, 0.3333, 0.4197], ["Ga", 0.6667, 0.6667, 0.4197], ["Ga", 0.8333, 1.0, 0.4197], ["Ga", 0.6667, 0.1667, 0.4197], ["Ga", 0.8333, 0.5, 0.4197], ["Ga", 0.0, 0.8333, 0.4197], ["Ga", 1.0, 0.3333, 0.4197], ["N", 0.0, 0.5, 0.4064], ["N", 0.1667, 0.8333, 0.4064], ["N", 0.0, 0.0, 0.4064], ["N", 0.1667, 0.3333, 0.4064], ["N", 0.3333, 0.6667, 0.4064], ["N", 0.3333, 0.1667, 0.4064], ["N", 0.5, 0.5, 0.4064], ["N", 0.6667, 0.8333, 0.4064], ["N", 0.5, 0.0, 0.4064], ["N", 0.6667, 0.3333, 0.4064], ["N", 0.8333, 0.6667, 0.4064], ["N", 0.8333, 0.1667, 0.4064], ["Ga", 0.0, 0.5, 0.3659], ["Ga", 0.1667, 0.8333, 0.3659], ["Ga", 0.0, 0.0, 0.3659], ["Ga", 0.1667, 0.3333, 0.3659], ["Ga", 0.3333, 0.6667, 0.3659], ["Ga", 0.3333, 0.1667, 0.3659], ["Ga", 0.5, 0.5, 0.3659], ["Ga", 0.6667, 0.8333, 0.3659], ["Ga", 0.5, 0.0, 0.3659], ["Ga", 0.6667, 0.3333, 0.3659], ["Ga", 0.8333, 0.6667, 0.3659], ["Ga", 0.8333, 0.1667, 0.3659], ["N", 0.1667, 0.6667, 0.3527], ["N", 0.3333, 1.0, 0.3527], ["N", 0.1667, 0.1667, 0.3527], ["N", 0.3333, 0.5, 0.3527], ["N", 0.5, 0.8333, 0.3527], ["N", 0.5, 0.3333, 0.3527], ["N", 0.6667, 0.6667, 0.3527], ["N", 0.8333, 1.0, 0.3527], ["N", 0.6667, 0.1667, 0.3527], ["N", 0.8333, 0.5, 0.3527], ["N", 0.0, 0.8333, 0.3527], ["N", 1.0, 0.3333, 0.3527], ["H", 0.3333, 1.0, 0.3315], ["H", 0.1667, 0.1667, 0.3315], ["H", 0.3333, 0.5, 0.3315], ["H", 0.5, 0.8333, 0.3315], ["H", 0.6667, 0.6667, 0.3315], ["H", 0.6667, 0.1667, 0.3315], ["H", 0.8333, 0.5, 0.3315], ["H", 0.0, 0.8333, 0.3315], ["H", 1.0, 0.3333, 0.3315], ["Ga", 0.0123, 0.499, 0.001], ["Ga", 0.1758, 0.851, 0.0007], ["Ga", 0.9968, 0.0009, 0.9998], ["Ga", 0.1655, 0.3375, 0.9965], ["Ga", 0.3341, 0.6762, 0.9978], ["Ga", 0.3196, 0.1515, 0.9997], ["Ga", 0.4923, 0.4964, 0.9986], ["Ga", 0.6656, 0.832, 0.0009], ["Ga", 0.5028, 0.9969, 0.0017], ["Ga", 0.6683, 0.3269, 0.997], ["Ga", 0.8336, 0.6627, 0.0053], ["Ga", 0.8344, 0.1658, 0.0024], ["N", 0.1674, 0.6767, 0.013], ["N", 0.3415, 0.0028, 0.0159], ["N", 0.164, 0.1672, 0.0134], ["N", 0.3311, 0.5047, 0.0117], ["N", 0.5021, 0.831, 0.0148], ["N", 0.4969, 0.3265, 0.0095], ["N", 0.6662, 0.6617, 0.0133], ["N", 0.8327, 0.9975, 0.0141], ["N", 0.6671, 0.1676, 0.014], ["N", 0.8366, 0.4945, 0.0111], ["N", 0.9992, 0.8319, 0.0132], ["N", 0.0017, 0.3298, 0.015], ["Ga", 0.1681, 0.6691, 0.0532], ["Ga", 0.3347, 0.0006, 0.0548], ["Ga", 0.1663, 0.1678, 0.0531], ["Ga", 0.3317, 0.5005, 0.0523], ["Ga", 0.4995, 0.8325, 0.054], ["Ga", 0.4991, 0.3316, 0.0521], ["Ga", 0.665, 0.6663, 0.054], ["Ga", 0.8335, 0.9997, 0.0539], ["Ga", 0.6663, 0.1665, 0.0537], ["Ga", 0.8339, 0.497, 0.0535], ["Ga", 0.0016, 0.8348, 0.0541], ["Ga", 0.0013, 0.3321, 0.0542], ["N", 0.0, 0.5, 0.067], ["N", 0.1667, 0.8333, 0.067], ["N", 0.0, 0.0, 0.067], ["N", 0.1667, 0.3333, 0.067], ["N", 0.3333, 0.6667, 0.067], ["N", 0.3333, 0.1667, 0.067], ["N", 0.5, 0.5, 0.067], ["N", 0.6667, 0.8333, 0.067], ["N", 0.5, 0.0, 0.067], ["N", 0.6667, 0.3333, 0.067], ["N", 0.8333, 0.6667, 0.067], ["N", 0.8333, 0.1667, 0.067], ["Ga", 0.0, 0.5, 0.1076], ["Ga", 0.1667, 0.8333, 0.1076], ["Ga", 0.0, 0.0, 0.1076], ["Ga", 0.1667, 0.3333, 0.1076], ["Ga", 0.3333, 0.6667, 0.1076], ["Ga", 0.3333, 0.1667, 0.1076], ["Ga", 0.5, 0.5, 0.1076], ["Ga", 0.6667, 0.8333, 0.1076], ["Ga", 0.5, 0.0, 0.1076], ["Ga", 0.6667, 0.3333, 0.1076], ["Ga", 0.8333, 0.6667, 0.1076], ["Ga", 0.8333, 0.1667, 0.1076], ["N", 0.1667, 0.6667, 0.1208], ["N", 0.3333, 1.0, 0.1208], ["N", 0.1667, 0.1667, 0.1208], ["N", 0.3333, 0.5, 0.1208], ["N", 0.5, 0.8333, 0.1208], ["N", 0.5, 0.3333, 0.1208], ["N", 0.6667, 0.6667, 0.1208], ["N", 0.8333, 1.0, 0.1208], ["N", 0.6667, 0.1667, 0.1208], ["N", 0.8333, 0.5, 0.1208], ["N", 0.0, 0.8333, 0.1208], ["N", 1.0, 0.3333, 0.1208], ["Ga", 0.1667, 0.6667, 0.1614], ["Ga", 0.3333, 1.0, 0.1614], ["Ga", 0.1667, 0.1667, 0.1614], ["Ga", 0.3333, 0.5, 0.1614], ["Ga", 0.5, 0.8333, 0.1614], ["Ga", 0.5, 0.3333, 0.1614], ["Ga", 0.6667, 0.6667, 0.1614], ["Ga", 0.8333, 1.0, 0.1614], ["Ga", 0.6667, 0.1667, 0.1614], ["Ga", 0.8333, 0.5, 0.1614], ["Ga", 0.0, 0.8333, 0.1614], ["Ga", 1.0, 0.3333, 0.1614], ["N", 0.0, 0.5, 0.1746], ["N", 0.1667, 0.8333, 0.1746], ["N", 0.0, 0.0, 0.1746], ["N", 0.1667, 0.3333, 0.1746], ["N", 0.3333, 0.6667, 0.1746], ["N", 0.3333, 0.1667, 0.1746], ["N", 0.5, 0.5, 0.1746], ["N", 0.6667, 0.8333, 0.1746], ["N", 0.5, 0.0, 0.1746], ["N", 0.6667, 0.3333, 0.1746], ["N", 0.8333, 0.6667, 0.1746], ["N", 0.8333, 0.1667, 0.1746], ["Ga", 0.0, 0.5, 0.2151], ["Ga", 0.1667, 0.8333, 0.2151], ["Ga", 0.0, 0.0, 0.2151], ["Ga", 0.1667, 0.3333, 0.2151], ["Ga", 0.3333, 0.6667, 0.2151], ["Ga", 0.3333, 0.1667, 0.2151], ["Ga", 0.5, 0.5, 0.2151], ["Ga", 0.6667, 0.8333, 0.2151], ["Ga", 0.5, 0.0, 0.2151], ["Ga", 0.6667, 0.3333, 0.2151], ["Ga", 0.8333, 0.6667, 0.2151], ["Ga", 0.8333, 0.1667, 0.2151], ["N", 0.1667, 0.6667, 0.2284], ["N", 0.3333, 1.0, 0.2284], ["N", 0.1667, 0.1667, 0.2284], ["N", 0.3333, 0.5, 0.2284], ["N", 0.5, 0.8333, 0.2284], ["N", 0.5, 0.3333, 0.2284], ["N", 0.6667, 0.6667, 0.2284], ["N", 0.8333, 1.0, 0.2284], ["N", 0.6667, 0.1667, 0.2284], ["N", 0.8333, 0.5, 0.2284], ["N", 0.0, 0.8333, 0.2284], ["N", 1.0, 0.3333, 0.2284], ["H", 0.3333, 1.0, 0.2495], ["H", 0.1667, 0.1667, 0.2495], ["H", 0.3333, 0.5, 0.2495], ["H", 0.5, 0.8333, 0.2495], ["H", 0.6667, 0.6667, 0.2495], ["H", 0.6667, 0.1667, 0.2495], ["H", 0.8333, 0.5, 0.2495], ["H", 0.0, 0.8333, 0.2495], ["H", 1.0, 0.3333, 0.2495], ["O", 0.5448, 0.5407, 0.619], ["B", 0.1722, 0.7872, 0.7416], ["B", 0.7028, 0.6964, 0.8294], ["B", 0.3836, 0.8753, 0.9001], ["O", 0.1251, 0.0758, 0.7311], ["O", 0.8182, 0.1445, 0.8387], ["O", 0.2197, 0.0053, 0.9711], ["O", 0.5269, 0.2103, 0.7543], ["B", 0.5302, 0.7159, 0.7542], ["B", 0.9843, 0.7098, 0.6313], ["O", 0.1125, 0.7804, 0.6193], ["O", 0.295, 0.7045, 0.799], ["O", 0.5244, 0.991, 0.831], ["O", 0.976, 0.247, 0.6709], ["Ga", 0.852, 0.4299, 0.8575], ["B", 0.0343, 0.5859, 0.7134], ["O", 0.7437, 0.6109, 0.72], ["O", 0.7324, 0.4009, 0.7374], ["O", 0.5101, 0.5389, 0.9618], ["O", 0.6132, 0.4215, 0.7781], ["O", 0.059, 0.6513, 0.7378], ["O", 0.1591, 0.0385, 0.9256], ["O", 0.8908, 0.0192, 0.6881], ["O", 0.2887, 0.4775, 0.6552], ["B", 0.518, 0.0179, 0.8034], ["O", 0.0721, 0.685, 0.8012], ["B", 0.8371, 0.1758, 0.8662], ["O", 0.799, 0.4385, 0.9154], ["O", 0.5754, 0.3251, 0.9183], ["B", 0.4314, 0.8682, 0.9507], ["O", 0.6392, 0.5849, 0.8114], ["O", 0.2462, 0.2785, 0.914], ["B", 0.6241, 0.3458, 0.7572], ["O", 0.6448, 0.8201, 0.766], ["B", 0.2768, 0.3526, 0.7196], ["O", 0.2806, 0.8141, 0.7576], ["B", 0.44, 0.9857, 0.8528], ["O", 0.2868, 0.1064, 0.7669], ["O", 0.7324, 0.5076, 0.6683], ["O", 0.8379, 0.1735, 0.9651], ["O", 0.7213, 0.1221, 0.9228], ["Ga", 0.1291, 0.7467, 0.8715], ["O", 0.1735, 0.8923, 0.7266], ["O", 0.2086, 0.2927, 0.9622], ["O", 0.3403, 0.7434, 0.963], ["O", 0.6371, 0.792, 0.6179], ["B", 0.8786, 0.1447, 0.7433], ["B", 0.3245, 0.7346, 0.772], ["O", 0.4561, 0.8747, 0.9227], ["O", 0.437, 0.3055, 0.6562], ["O", 0.0313, 0.5418, 0.9303], ["B", 0.6814, 0.3777, 0.9397], ["O", 0.8247, 0.1259, 0.6173], ["O", 0.6756, 0.3798, 0.8705], ["O", 0.4358, 0.0724, 0.7954], ["O", 0.8879, 0.307, 0.8753], ["B", 0.5707, 0.6709, 0.6311], ["Ga", 0.7601, 0.9656, 0.8318], ["B", 0.1874, 0.697, 0.8152], ["O", 0.0507, 0.8527, 0.8625], ["O", 0.9202, 0.424, 0.6174], ["O", 0.5841, 0.9827, 0.7846], ["O", 0.8417, 0.608, 0.7884], ["B", 0.087, 0.9447, 0.7222], ["B", 0.7001, 0.5388, 0.7931], ["O", 0.3401, 0.022, 0.8484], ["B", 0.4183, 0.1306, 0.7725], ["B", 0.7556, 0.0303, 0.9099], ["B", 0.18, 0.1151, 0.6312], ["B", 0.2351, 0.5442, 0.7042], ["B", 0.3186, 0.2701, 0.6699], ["O", 0.5282, 0.6628, 0.6581], ["O", 0.0563, 0.1444, 0.8059], ["O", 0.2941, 0.6062, 0.6165], ["B", 0.8681, 0.5758, 0.6738], ["O", 0.8049, 0.0621, 0.8831], ["O", 0.2198, 0.4372, 0.7199], ["O", 0.1948, 0.1153, 0.8389], ["O", 0.4994, 0.9936, 0.9645], ["O", 0.7366, 0.2398, 0.6446], ["O", 0.8132, 0.0079, 0.7931], ["B", 0.7802, 0.5149, 0.7221], ["O", 0.722, 0.7006, 0.9386], ["O", 0.6981, 0.2795, 0.957], ["O", 0.5752, 0.0361, 0.6185], ["O", 0.7454, 0.0484, 0.7475], ["O", 0.2019, 0.7018, 0.8425], ["O", 0.1042, 0.4789, 0.9707], ["B", 0.7463, 0.1806, 0.9483], ["B", 0.2054, 0.3312, 0.9356], ["B", 0.2391, 0.1616, 0.7477], ["O", 0.1908, 0.1713, 0.6571], ["O", 0.5519, 0.6266, 0.7369], ["O", 0.3965, 0.6867, 0.7571], ["B", 0.3955, 0.5956, 0.6684], ["O", 0.8214, 0.715, 0.8435], ["O", 0.9443, 0.9617, 0.8385], ["B", 0.9283, 0.157, 0.6929], ["O", 0.9797, 0.1844, 0.7636], ["Ga", 0.9971, 0.1942, 0.6378], ["O", 0.9796, 0.6658, 0.6589], ["O", 0.9725, 0.5759, 0.8836], ["B", 0.6363, 0.5761, 0.9513], ["O", 0.2829, 0.1304, 0.8845], ["O", 0.2814, 0.1145, 0.6166], ["O", 0.1596, 0.4217, 0.9272], ["O", 0.7478, 0.9092, 0.9187], ["O", 0.6819, 0.3766, 0.6165], ["O", 0.243, 0.8132, 0.9004], ["O", 0.9631, 0.8689, 0.7086], ["O", 0.0427, 0.0658, 0.62], ["O", 0.3619, 0.6351, 0.692], ["B", 0.6895, 0.9633, 0.7722], ["B", 0.9393, 0.8384, 0.8495], ["B", 0.2296, 0.1503, 0.9085], ["O", 0.2962, 0.3012, 0.7437], ["B", 0.7099, 0.822, 0.941], ["O", 0.6924, 0.4863, 0.9569], ["B", 0.1214, 0.0097, 0.9525], ["O", 0.7252, 0.8079, 0.709], ["O", 0.6617, 0.8496, 0.9641], ["O", 0.1224, 0.562, 0.6989], ["B", 0.7895, 0.3548, 0.6274], ["B", 0.2677, 0.0834, 0.8584], ["O", 0.8603, 0.6776, 0.6187], ["O", 0.6502, 0.7822, 0.8329], ["B", 0.8602, 0.9008, 0.7024], ["O", 0.9941, 0.9772, 0.9623], ["B", 0.7027, 0.1245, 0.6282], ["B", 0.9423, 0.52, 0.9097], ["B", 0.6728, 0.6826, 0.7226], ["B", 0.1021, 0.4823, 0.9427], ["B", 0.6716, 0.3756, 0.8976], ["B", 0.9489, 0.1135, 0.7881], ["O", 0.4654, 0.9412, 0.877], ["O", 0.3155, 0.3171, 0.6954], ["O", 0.8965, 0.5414, 0.7018], ["O", 0.8847, 0.4803, 0.8224], ["B", 0.2431, 0.483, 0.6295], ["O", 0.9237, 0.2087, 0.7178], ["Ga", 0.597, 0.4367, 0.6429], ["B", 0.9336, 0.5911, 0.8051], ["B", 0.0701, 0.0767, 0.8283], ["O", 0.147, 0.3518, 0.6175]]}, "definitions": "The barrier for holes is the channel's valence edge less the insulator's, and that for electrons is the insulator's conduction edge less the channel's. By our own rule, the glass's valence edge passes over one filled level for every 20 anions, which in oxides usually puts it 0.2 to 0.7 eV under the highest, and with nitrogen can put it further. Its conduction edge passes over up to as many empty levels that are spread over fewer than ten atoms.", "run_times": ["r²SCAN and HSE06 on the channel's crystal (4 atoms): 11 s on 16 vCPUs (Intel Xeon).", "melt, quench and vibrations of the glass with PET-MAD, 6 runs (130 atoms): 2,469 to 3,295 s each on 4 vCPUs (AMD EPYC).", "r²SCAN relaxation of the glass in the DFT code, 6 runs (130 atoms): 175 to 1,091 s each on 16 vCPUs (AMD EPYC, Intel Xeon).", "levels of the glass in the DFT code, once with HSE06 and twice with dielectric-dependent PBE0, 6 runs (130 atoms): 273 to 951 s each on 16 vCPUs (AMD EPYC, Intel Xeon).", "melt and quench of the insulator on the channel with PET-MAD, 10 runs (312 atoms): 1,441 to 2,166 s each on 16 vCPUs (AMD EPYC).", "r²SCAN relaxation of the stack in the DFT code, 10 runs (402 atoms): 450 to 1,571 s each on 16 vCPUs (AMD EPYC, Intel Xeon)."]}